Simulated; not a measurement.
{"series": "Exchange of hydroxide, oxide or water for C₂H₄O₃, to give Ge(IV) with 1 × glycolate, at a net charge of q", "what_changes": "the net charge q, by protons", "about": "These values are gathered from the members' own records, and the series may have further members that aren't given here. A pair of members is compared in the methods that have both. The methods disagree on it if two put it in opposite orders, each by more than any stated margin, and it's otherwise too close to tell if one is within that margin. Signs are counted likewise. A percentage is null where the mean size is within the margin. Agreement between methods doesn't show that they're right.", "quantities": [{"quantity": "log₁₀ K of exchange, with 12 outer waters", "methods_and_checks": ["Single points in def2-TZVPD and SMD water, with any CCSD(T) in a local approximation (DLPNO) and near its basis limit, on B3LYP-D4's structures and vibrations of the lowest forms that a learned potential proposed, at 25 °C. Any CCSD(T) has ωB97M-V's outer waters. All methods share their arrangements, which scatter by about 6 kJ/mol a solute, so small differences between members may be chance. We found too few measured constants of this sort to check it. As a rough guide, this is the check of our binding constants. Against 553 binding constants that were measured, or follow from measured constants, ωB97M-V's values with 12 outer waters were 2.5 powers of ten off on average (50% of their mean size), with a mean error of +1.8."], "members": [{"member": "q = 0", "note": "[Ge(OH)₄] + C₂H₄O₃ ⇌ [Ge(C₂H₂O₃)(OH)₂(H₂O)] + H₂O.", "ωB97M-V": 4.1, "PBE0-D3(BJ)": 3.4, "r²SCAN-D4": 4.1, "CCSD(T)": 3.2}, {"member": "q = −1", "note": "[Ge(OH)₅]⁻ + C₂H₄O₃ ⇌ [Ge(C₂H₂O₃)(OH)₃]⁻ + 2 H₂O.", "ωB97M-V": 10.4, "PBE0-D3(BJ)": 10.8, "r²SCAN-D4": 9.5, "CCSD(T)": 11.1}, {"member": "q = −2", "note": "[Ge(OH)₆]²⁻ + C₂H₄O₃ ⇌ [Ge(C₂H₂O₃)(OH)₄]²⁻ + 2 H₂O.", "ωB97M-V": 11.8, "PBE0-D3(BJ)": 11.6, "r²SCAN-D4": 9.9, "CCSD(T)": 12.6}], "agreement": {"margin": 0.5, "all methods": {"on_each_member's_sign": {"agree": 3, "disagree": 0}, "on_each_pair's_order": {"agree": 2, "disagree": 0, "too_close_to_tell": 1}}, "PBE0-D3(BJ) against ωB97M-V": {"on_each_member's_sign": {"agree": 3, "disagree": 0}, "on_each_pair's_order": {"agree": 3, "disagree": 0}, "mean_difference": -0.167, "mean_absolute_difference_as_percent_of_the_mean_size": 4.9, "mean_absolute_difference_in_changes_between_members_as_percent_of_their_mean_size": 14.3}, "r²SCAN-D4 against ωB97M-V": {"on_each_member's_sign": {"agree": 3, "disagree": 0}, "on_each_pair's_order": {"agree": 2, "disagree": 0, "too_close_to_tell": 1}, "mean_difference": -0.933, "mean_absolute_difference_as_percent_of_the_mean_size": 10.6, "mean_absolute_difference_in_changes_between_members_as_percent_of_their_mean_size": 24.7}, "CCSD(T) against ωB97M-V": {"on_each_member's_sign": {"agree": 3, "disagree": 0}, "on_each_pair's_order": {"agree": 3, "disagree": 0}, "mean_difference": 0.2, "mean_absolute_difference_as_percent_of_the_mean_size": 9.1, "mean_absolute_difference_in_changes_between_members_as_percent_of_their_mean_size": 22.1}}}, {"quantity": "log₁₀ K of exchange, with no outer waters", "methods_and_checks": ["Single points in def2-TZVPD and SMD water, with any CCSD(T) in a local approximation (DLPNO) and near its basis limit, on B3LYP-D4's structures and vibrations of the lowest forms that a learned potential proposed, at 25 °C. Each species' form was chosen by ωB97M-V, allowing for outer waters, and so needn't be its lowest without them, or in another method. We found too few measured constants of this sort to check it. As a rough guide, this is the check of our binding constants. Against 553 binding constants that were measured, or follow from measured constants, ωB97M-V's values with no outer waters were 9.3 powers of ten off on average (185% of their mean size), with a mean error of +9.3."], "members": [{"member": "q = 0", "note": "[Ge(OH)₄] + C₂H₄O₃ ⇌ [Ge(C₂H₂O₃)(OH)₂(H₂O)] + H₂O.", "ωB97M-V": -0.7, "PBE0-D3(BJ)": -1.3, "r²SCAN-D4": -0.5, "LC-ωPBE-D3(BJ)": -1.1, "CCSD(T)": -1.7}, {"member": "q = −1", "note": "[Ge(OH)₅]⁻ + C₂H₄O₃ ⇌ [Ge(C₂H₂O₃)(OH)₃]⁻ + 2 H₂O.", "ωB97M-V": 11.5, "PBE0-D3(BJ)": 11.8, "r²SCAN-D4": 11.1, "LC-ωPBE-D3(BJ)": 12.3, "CCSD(T)": 12.2}, {"member": "q = −2", "note": "[Ge(OH)₆]²⁻ + C₂H₄O₃ ⇌ [Ge(C₂H₂O₃)(OH)₄]²⁻ + 2 H₂O.", "ωB97M-V": 15.6, "PBE0-D3(BJ)": 15.8, "r²SCAN-D4": 15.2, "LC-ωPBE-D3(BJ)": 16.3, "CCSD(T)": 16.3}], "agreement": {"margin": 0.5, "all methods": {"on_each_member's_sign": {"agree": 2, "disagree": 0, "too_close_to_tell": 1}, "on_each_pair's_order": {"agree": 3, "disagree": 0}}, "PBE0-D3(BJ) against ωB97M-V": {"on_each_member's_sign": {"agree": 3, "disagree": 0}, "on_each_pair's_order": {"agree": 3, "disagree": 0}, "mean_difference": -0.0333, "mean_absolute_difference_as_percent_of_the_mean_size": 4.0, "mean_absolute_difference_in_changes_between_members_as_percent_of_their_mean_size": 5.5}, "r²SCAN-D4 against ωB97M-V": {"on_each_member's_sign": {"agree": 2, "disagree": 0, "too_close_to_tell": 1}, "on_each_pair's_order": {"agree": 3, "disagree": 0}, "mean_difference": -0.2, "mean_absolute_difference_as_percent_of_the_mean_size": 3.6, "mean_absolute_difference_in_changes_between_members_as_percent_of_their_mean_size": 3.7}, "LC-ωPBE-D3(BJ) against ωB97M-V": {"on_each_member's_sign": {"agree": 3, "disagree": 0}, "on_each_pair's_order": {"agree": 3, "disagree": 0}, "mean_difference": 0.367, "mean_absolute_difference_as_percent_of_the_mean_size": 6.8, "mean_absolute_difference_in_changes_between_members_as_percent_of_their_mean_size": 7.4}, "CCSD(T) against ωB97M-V": {"on_each_member's_sign": {"agree": 3, "disagree": 0}, "on_each_pair's_order": {"agree": 3, "disagree": 0}, "mean_difference": 0.133, "mean_absolute_difference_as_percent_of_the_mean_size": 8.6, "mean_absolute_difference_in_changes_between_members_as_percent_of_their_mean_size": 10.4}}}, {"quantity": "the product's shortest bond from the centre to that ligand, in Å", "methods_and_checks": ["B3LYP-D4 in C-PCM water, with no outer waters. Each species' form was chosen by ωB97M-V, allowing for outer waters, and so needn't be its lowest without them, or in another method."], "members": [{"member": "q = 0", "note": "In [Ge(C₂H₂O₃)(OH)₂(H₂O)].", "B3LYP-D4": 1.801}, {"member": "q = −1", "note": "In [Ge(C₂H₂O₃)(OH)₃]⁻.", "B3LYP-D4": 1.825}, {"member": "q = −2", "note": "In [Ge(C₂H₂O₃)(OH)₄]²⁻.", "B3LYP-D4": 1.91}]}]}